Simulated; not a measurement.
{"formula": "La3BO3N2", "space_group": "Pnma", "property": "point defect", "of": {"defect": "Si on B's site"}, "method": {"name": "HSE06 supercell at one k-point, with the atoms held where r²SCAN left them after a search in PBEsol, and corrected for its size", "program": "VASP 6.6.1, with our DFT code for the band gap and the permittivities, and pydefect 0.10.1 for the correction"}, "notes": ["Charges from +1 to −1 were calculated, in a supercell of 108 atoms whose images lie 11.0 Å apart. There, at one mean-value k-point, away from Γ, VASP relaxed nine defect structures with PBEsol, and then, with r²SCAN, the best at each charge that the defect held. A relaxation stops, often at its first step in the second functional, once it is predicted to gain under 4 meV more in the first or 8 meV in the second, and that gain is counted. One that runs out of steps may have up to 50 meV left. The size correction (after Kumagai and Oba) uses a static permittivity of 23 to 28 by axis.", "Only the nearest neighbours are listed, so longer bonds may be left out.", "The remaining notes are on the crystal's structure and ground state.", "The gap in r²SCAN is typically 20 to 30% too narrow, by our tests."], "caution": "Some of these results are doubtful; see the notes after them.", "values": {"host_band_gap_eV": 2.15, "stable_charges": null, "transition_levels": [{"charges": "+1/-1", "above_valence_band_eV": null, "below_conduction_band_eV": null}]}, "structure": {"cell": {"a": 12.721, "b": 3.706, "c": 11.029}, "sites": [["La", "4c", 0.1146, 0.25, 0.1101], ["La", "4c", 0.1275, 0.25, 0.7253], ["La", "4c", 0.3844, 0.25, 0.9172], ["B", "4c", 0.2902, 0.25, 0.4181], ["O", "4c", 0.4032, 0.25, 0.4211], ["O", "4c", 0.4464, 0.25, 0.7102], ["O", "4c", 0.4668, 0.25, 0.1102], ["N", "4c", 0.2329, 0.25, 0.5319], ["N", "4c", 0.2384, 0.25, 0.3002]], "relaxed_in": "r²SCAN", "starting_structure": "a calculated one from the Materials Project"}, "ground_state": {"method": "r²SCAN", "program": "our DFT code", "energy_above_hull_meV_per_atom": 7, "magnetic_order": "none"}, "notes_on_the_results": {"notes": ["VASP then ran HSE06 on two of the defect's structures and on the perfect cell, with the atoms held. Those are the states that were stable in r²SCAN or might become so, and the hybrid hasn't tested any other charge. The valence-band top is the perfect cell's highest level, moved by r²SCAN's step from its k-point to the true top, and the gap of 2.1 eV is HSE06's by our DFT code.", "As the Fermi level rises through the gap, the defect's charge seems to go from +1 to −1. (+1/−1) isn't settled: at a charge of 0, the search for a trapped electron found only one that has at most a quarter of its orbital on any one atom, and whose depth this method can't give. Whatever that state's energy, the charges +1 and −1 cross 1.85 eV above the valence-band top and 0.30 eV below the conduction-band bottom, so the donor level is at least that deep. The charge of −1 may not be stable at all, since the state at a charge of 0 may lie lower.", "Counting from the valence-band top, the study from r²SCAN's energies, in the same gap, has (+1/−1) unsettled at 1.82 eV. Not all of that study's levels are settled.", "At a charge of +1, it has 1 O at 1.60 Å and 2 N at 1.63 Å, where B had 1 O at 1.44 Å and 2 N at 1.45 Å. At a charge of −1, it has 1 O at 1.67 Å and 2 N at 1.71 Å, where B had 1 O at 1.44 Å and 2 N at 1.45 Å, and lies 0.3 Å off the site.", "Much of the conduction-band bottom lies on La, whose 4f levels r²SCAN misplaces, so the defect's levels are less sure than usual."], "on_the_method": {"known_error": "Twenty donors' levels were 0.13 eV from measured ones on average, but the eight deeper than 0.1 eV were 0.3 off and the worst 1.2."}}, "run_times": {"this_property": ["Our DFT code, r²SCAN single point (36 atoms, 20 k-points): 28 s on 4 vCPUs (AMD EPYC).", "Our DFT code, HSE06 single point (36 atoms, 32 k-points): 4.6 min on 32 vCPUs (AMD EPYC).", "Our DFT code, r²SCAN single point with band energies (36 atoms, 48 k-points, bands at 4 k-points): 15 s on 16 vCPUs (AMD EPYC).", "Our DFT code, r²SCAN DFPT Γ-point phonons, permittivity and Born charges with their ground state (36 atoms, 60 k-points, further k-points of its own for the field's response): 5.7 min on 16 vCPUs (AMD EPYC).", "pydefect, finite-size charge corrections, 16 runs: 2 to 7 s each on 4 vCPUs, summing to 51 s.", "Its runs, timed or not, include those on the perfect crystal, and the semilocal search for the defect's structures."]}}